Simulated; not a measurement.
{"subject": "GaN with Sc on 1.39% of the Ga sites (6.1×10²⁰ cm⁻³)", "series": ["Dopants on 1.39% of the Ga sites of GaN (6.1×10²⁰ cm⁻³)", "Sc on Ga in GaN"], "host": {"name": "GaN", "space_group": "P6_3mc", "conventional_vectors_ang": {"a": [1.592, 2.757, 0.0], "b": [1.592, -2.757, 0.0], "c": [0.0, 0.0, -5.184]}, "about": "Its lattice was relaxed beforehand in our DFT code, with r²SCAN.", "conduction_edge_at": "Γ", "valence_edge_at": "Γ"}, "cell": {"about": "One neutral dopant in a periodic cell with the undoped lattice, so the dopants form an ordered array, all of them substitutional, with no pairs, clusters or compensating defects. It doesn't show whether so much can be dissolved, or how much of it would be active in a real sample. In particular, one neutral dopant can't form a negative DX centre by taking another's electron.", "formula": "Ga71N72Sc", "nearest_dopants_apart_ang": 11.0, "vectors_ang": [[0.0, 11.029, 0.0], [-9.552, 5.515, 0.0], [0.0, 0.0, 15.553]]}, "structure": {"method": "r²SCAN in VASP 6.6.1 (our patched build), on a k-mesh of 3×3×3, through Γ, with our own optimiser. PBEsol first relaxed 6 starts with no symmetry in a cell of 72 atoms: the dopant on its site, with its neighbours moved out or in, with a bond broken in either of two ways, and shaken. r²SCAN then relaxed the lowest few there, each with the symmetry that it nearly had, and the best once more with no symmetry and a bond stretched. The lowest, and up to three others that might be lower at this concentration, were then relaxed in this cell. A form with less symmetry is taken only if it's lower by about 0.03 eV. In r²SCAN, a dopant whose valence differs from the replaced atom's began with a moment, and unless one is given lost it, or was lower without it. A hybrid's own relaxation, which wasn't run, might trap a carrier that this leaves free.", "site": "Ga site, beside 4 N", "point_group": "3m", "keeps_the_site's_symmetry": true, "dopant's_move_ang": 0.04, "bonds_ang": ["N 2.056", "N 2.056", "N 2.056", "N 2.072"], "the_replaced_atom's_bonds_ang": ["N 1.946", "N 1.946", "N 1.946", "N 1.954"], "atoms_near_the_dopant_ang": ["Sc 0.000 0.000 0.000", "N 0.000 1.955 -0.636", "N -1.693 -0.978 -0.636", "N 1.693 -0.978 -0.636", "N 0.000 0.000 2.072", "N 0.000 0.000 -3.156", "Ga 0.000 1.872 -2.571", "Ga -1.621 -0.936 -2.571", "Ga 1.621 -0.936 -2.571", "Ga -1.602 2.790 0.035", "Ga 3.217 -0.007 0.035", "Ga 1.602 2.790 0.035", "Ga -1.615 -2.783 0.035", "Ga -3.217 -0.007 0.035", "Ga 1.615 -2.783 0.035", "Ga 0.000 1.848 2.652", "Ga -1.601 -0.924 2.652", "Ga 1.601 -0.924 2.652", "N 3.179 1.836 -0.602", "N 0.000 -3.671 -0.602", "N -3.179 1.836 -0.602", "N -1.592 2.760 1.992", "N 3.187 -0.001 1.992", "N 1.592 2.760 1.992", "N -1.594 -2.759 1.992", "N -3.187 -0.001 1.992", "N 1.594 -2.759 1.992"]}, "lattice_strain": {"method": "r²SCAN in VASP 6.6.1 (our patched build): the doped cell's stress, less the undoped cell's and corrected for the plane waves' cutoff and the forces left on its atoms, over the host's stiffness. This is the strain that would free the cell, to first order, averaged over the dopant's orientations. It includes the free carriers' own effect. The bands below are at the undoped lattice, and the gap's further change is the undoped host's under this strain, in r²SCAN.", "known_error": "Against measured lattices, for 17 dopants in Si, Ge, diamond, GaAs, GaSb and two oxides, the median error in the strain over the dopants' density was 0.25 Å³, or 9%, with every sign right, which passed our check. In those oxides, Nb's in SrTiO₃ was 1% too large, and Sn's in In₂O₃ 37% too small. It has no layered host.", "mean_linear_strain_percent": 0.116, "by_axis_percent": {"across c": 0.142, "along c": 0.065}, "linear_strain_over_the_dopants'_density_ang3": 1.9, "gap's_further_change_eV": -0.021}, "bands": {"method": "Each method is a self-consistent run in VASP 6.6.1 (our patched build) on the structure above, with a Gaussian smearing of 0.08 eV and no spin–orbit coupling. Our own script unfolds its orbitals by projecting them on the host's Bloch states. A doped cell's band edge is where most of the weight of the host's edge state has gone, so the dopant's own states may lie in the gap beyond it. Where the dopant splits degenerate states, an edge or valley is the mean of those that fold onto one k-point of the cell. Changes are from the same cell with no dopant, and an edge's own shift is against the mean potential at the cores of the host's atoms beyond the dopant's neighbours. A share on an atom is that of the weight within all the atoms' spheres. Carriers count as free where over half of their orbital (or 35%, if that gives a whole number of them) lies on the host's few states nearest the edge, or nearly all on its nearest dozen, and the edge itself holds some. Two filled orbitals that share one such state evenly count as one. The plane waves reach 430 eV, with the PAW files Ga_d_GW, N_GW and Sc_sv. The array folds host states near the conduction edge onto each other, and the dopant's self-consistent potential mixes them. The scattering potential is the root-mean-square matrix element between those that first become nearly level, about 0.65 eV from the edge and 0.40 Å⁻¹ apart, times the cell's volume. Where a second band is nearly level at the same wavevector, the mean includes the element with it too, which may be zero by symmetry. In the Born approximation the rate of scattering between them goes as its square. It isn't a mobility, and says nothing of scattering between other states. It's left out where the dopant mixes them strongly with further levels. Levels are from the doped cell's valence edge, and their ranges are over the k-points that were run. The dopant's own are the states with over a quarter of their weight on it, within the energies that were looked at.", "known_error": "For 11 isovalent dopants in tetrahedral hosts and In₂O₃, HSE06's change of gap, with the lattice free, always had the measured sign, and a median error of 0.02 eV, or 18% (15 to 34% in the meta-GGAs). It missed our check on the differences between one host's dopants. In our tests on F in ZnO and Al in Si, a cutoff of 620 eV with finer grids moved the meta-GGAs' change of gap, Fermi level and mass by at most 1%. For Al in 54 atoms of Si, a finer k-mesh moved HSE06's by 3%, 1% and under 1%. The array's shape matters. For 147 dopants in two shapes of cell, scaled to one concentration, r²SCAN's change of gap differed by a median of 0.012 eV (28% of it), and for one in ten by over 0.04 eV, or more than its own size. ", "r²SCAN, a meta-GGA": {"k_mesh": "3×3×3, through Γ", "spin": "It was run without spin.", "outcome": "It gives no free carriers.", "undoped_gap_eV": 2.326, "gap_change_eV": 0.058, "conduction_edge": {"shift_eV": 0.032, "weight_kept_percent": 99, "on_the_dopant_percent": 0.2}, "valence_edge": {"shift_eV": -0.027, "weight_kept_percent": 99, "on_the_dopant_percent": 0.4}, "gap_between_the_cell's_filled_and_empty_bands_at_the_k_points_run_eV": 2.382, "conduction_band_at_the_level_that_one_electron_for_each_dopant_would_reach": {"slope_over_the_undoped_band's": 0.99, "with_only_the_seven_nearest_put_down_to_the_array": 0.99, "with_the_array's_own_slowing": 0.99, "weight_kept_percent": 99, "on_the_dopant_percent": 0.5, "on_the_replaced_atom_when_undoped_percent": 0.5}, "scattering_potential_for_electrons_eV_ang3": 34.0, "dopant's_own_levels": [{"shell": "d", "lies": "in the conduction band", "mean_eV": 4.77, "range_eV": [4.59, 5.25], "filled_percent": 0, "on_the_dopant_percent": 47}], "energies_looked_at_eV": [-1.2, 5.9]}, "TASK, a meta-GGA made for band gaps": {"k_mesh": "3×3×3, through Γ", "spin": "It was run without spin.", "outcome": "It gives no free carriers.", "undoped_gap_eV": 2.982, "gap_change_eV": 0.059, "conduction_edge": {"shift_eV": 0.033, "weight_kept_percent": 99, "on_the_dopant_percent": 0.2}, "valence_edge": {"shift_eV": -0.026, "weight_kept_percent": 99, "on_the_dopant_percent": 0.4}, "gap_between_the_cell's_filled_and_empty_bands_at_the_k_points_run_eV": 3.04, "conduction_band_at_the_level_that_one_electron_for_each_dopant_would_reach": {"slope_over_the_undoped_band's": 0.99, "with_only_the_seven_nearest_put_down_to_the_array": 0.99, "with_the_array's_own_slowing": 0.99, "weight_kept_percent": 99, "on_the_dopant_percent": 0.5, "on_the_replaced_atom_when_undoped_percent": 0.5}, "scattering_potential_for_electrons_eV_ang3": 37.0, "dopant's_own_levels": [{"shell": "d", "lies": "in the conduction band", "mean_eV": 5.41, "range_eV": [5.18, 6.01], "filled_percent": 0, "on_the_dopant_percent": 51}], "energies_looked_at_eV": [-1.2, 6.5]}, "LAK, a meta-GGA made for gaps and bonding": {"k_mesh": "3×3×3, through Γ", "spin": "It was run without spin.", "outcome": "It gives no free carriers.", "undoped_gap_eV": 2.699, "gap_change_eV": 0.057, "conduction_edge": {"shift_eV": 0.031, "weight_kept_percent": 99, "on_the_dopant_percent": 0.2}, "valence_edge": {"shift_eV": -0.026, "weight_kept_percent": 99, "on_the_dopant_percent": 0.4}, "gap_between_the_cell's_filled_and_empty_bands_at_the_k_points_run_eV": 2.753, "conduction_band_at_the_level_that_one_electron_for_each_dopant_would_reach": {"slope_over_the_undoped_band's": 0.99, "with_only_the_seven_nearest_put_down_to_the_array": 0.99, "with_the_array's_own_slowing": 0.99, "weight_kept_percent": 99, "on_the_dopant_percent": 0.5, "on_the_replaced_atom_when_undoped_percent": 0.5}, "scattering_potential_for_electrons_eV_ang3": 33.0, "dopant's_own_levels": [{"shell": "d", "lies": "in the conduction band", "mean_eV": 5.06, "range_eV": [4.83, 5.6], "filled_percent": 0, "on_the_dopant_percent": 51}], "energies_looked_at_eV": [-1.2, 6.3]}, "no_result": {"HSE06": "It wasn't run in this cell."}, "agreement": "The methods agree on the number of free carriers. At the undoped lattice the gap widens in r²SCAN, TASK and LAK."}, "run_times": ["PBEsol relaxation of a doped cell in VASP, 6 runs (72 atoms): 183 to 519 s each on 8 vCPUs (AMD EPYC).", "r²SCAN relaxation of a doped cell in VASP, 3 runs (72 to 144 atoms): 1,000 to 4,444 s each on 32 vCPUs (AMD EPYC).", "r²SCAN bands of the doped cell in VASP (144 atoms): 1,784 s on 32 vCPUs (Intel Xeon).", "r²SCAN bands of the undoped cell in VASP (144 atoms): 2,691 s on 32 vCPUs (AMD EPYC).", "TASK bands of the doped cell in VASP (144 atoms): 2,558 s on 32 vCPUs (AMD EPYC).", "TASK bands of the undoped cell in VASP (144 atoms): 1,520 s on 32 vCPUs (AMD EPYC).", "LAK bands of the doped cell in VASP (144 atoms): 2,512 s on 32 vCPUs (AMD EPYC).", "LAK bands of the undoped cell in VASP (144 atoms): 2,446 s on 32 vCPUs (AMD EPYC).", "r²SCAN stress of the doped cell in VASP (144 atoms): 3,174 s on 32 vCPUs (Intel Xeon).", "r²SCAN stress of the undoped cell in VASP (144 atoms): 1,853 s on 32 vCPUs (AMD EPYC)."]}